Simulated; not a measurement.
{"formula": "Cd2Re2O7", "space_group": "Fd-3m", "property": "altermagnetism and spin splitting", "method": {"name": "r²SCAN", "program": "dft", "known_error": "Its classing of a given order agreed with a second analysis for all 137 antiferromagnets in our tests, so it is as sure as the calculated order and structure."}, "notes": ["These values belong to the calculated collinear order, which may well not be the real one, and another order would have others.", "The values leave out spin–orbit coupling.", "The remaining notes are on the crystal's structure and ground state.", "Without a U, r²SCAN can turn an insulating oxide or halide with moments into a metal.", "The magnetic orders were compared without spin–orbit coupling, which is strong on Re, and can change which is lowest.", "r²SCAN can give a metal moments that are too large, or that the real one lacks, and can choose the wrong order."], "caution": "The crystal's structure or ground state is in some doubt; see the notes after the results.", "structure": {"origin_choice": 2, "cell": {"a": 10.232}, "sites": [["Cd", "16c", 0, 0, 0], ["Re", "16d", 0.5, 0.5, 0.5], ["O", "8a", 0.125, 0.125, 0.125], ["O", "48f", 0.4319, 0.125, 0.125]], "relaxed_in": "r²SCAN", "starting_structure": "a measured one from the Crystallography Open Database"}, "values": {"is_altermagnet": false, "largest_spin_moment_within_a_sphere_μB": 0.9, "best_other_order_less_best_altermagnet_meV_per_magnetic_atom": -86}, "ground_state": {"method": "r²SCAN", "program": "dft", "energy_above_hull_meV_per_atom": 0, "magnetic_order": "antiferromagnetic"}, "notes_on_the_results": {"notes": ["In the calculated order, spins are opposed in 1/4 of the Re–Re pairs at 3.62 Å. The real crystal's pattern can be another.", "It isn't an altermagnet, since a translation takes one spin's atoms to the other's, which makes the two spins' bands the same at every k-point. Of the orders that were searched, the best altermagnet lies 86 meV per Re higher. That compares the best order of each sort on the structure and k-points of the search's rougher runs, and so leaves out what each gains by relaxing.", "The remaining notes are on the crystal's structure and ground state.", "The Re ions lie on a symmetry axis and, by a rough count from the net moment, may have their d level partly filled, and no run started from a Jahn–Teller distortion that alternates from ion to ion. So r²SCAN could have missed a gap that needs such a distortion, or an order of the orbitals or charges.", "In its magnetic order, a distortion shifts atoms by up to 0.05 Å, which is averaged out in the structure that is given."]}}